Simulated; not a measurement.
{"material": "amorphous Y₄₁Zr₃₈Hf₂₁ oxide", "nominal_atomic_percent": {"Hf": 7.51, "O": 64.22, "Y": 14.67, "Zr": 13.6}, "how_its_cells_were_made": "The learned potential PET-MAD-S 1.6 cooled 6 melts of about 100 atoms (starting temperature 3900 to 4500 K) at 85 to 300 K/ps, with its pressure corrected to DFT's, to 45% of their starting temperature, and then to 300 K in a few ps. VASP, in r²SCAN+rVV10 without spin, then relaxed each glass's atoms and volume at 0 K. Springs kept the hot anions from pairing. So fast a quench leaves more disorder than a real glass has, and the composition may really crystallise or unmix.", "cells": 6, "density": {"method": "The volume that VASP's r²SCAN+rVV10 gave after the learned potential's quench.", "known_error": "It was 4% from the measured density (root mean square) in 45 oxide glasses and dense films.", "g_per_cm3": 6.18}, "thermal_conductivity": {"method": "Calculated by the harmonic theory of Allen and Feldman, in r²SCAN+rVV10 without spin, by our plane-wave PAW DFT code. That relaxed each cell's atoms again at its volume, to 0.003 eV/Å, and found its force constants by perturbation theory, at 500 eV and Γ. They were interpolated to 4×4×4 wavevectors, with the long-ranged forces of the Born charges. A mode's diffusivity sums its couplings to the others by the heat flux, and we gave that sum's delta function a Gaussian's standard deviation of 1 to 1.1 meV, which is four spacings of the lower half of the modes. The modes have Bose–Einstein statistics, and the structure is frozen at every temperature. Anharmonicity, the long free paths of sound waves, any electrons' heat and a film's interfaces are left out.", "known_error": "It usually reads low, and it failed its check on films. For about 55 bulk oxide glasses at room temperature, it gave a median 0.8 of the measured value, and 0.65 to 1.1 for eight in ten. About a quarter of those were measured as diffusivities, which we multiplied by our own heat capacities. For 19 oxide and nitride films the median was 0.8 too, but that range was 0.5 to 1.6, and it predicted the changes between one laboratory's films no better than assuming none. In–Zn and In–Ga–Zn oxides read 0.45 to 0.75, and no oxide of Hf or Zr could be checked. Other temperatures are nearly unchecked, and the cold values can be much lower still, as Si₃N₄'s was at 100 K.", "numerical_tests": "In tests on three to fourteen oxide cells each, other k-points, a higher cutoff or HSE06 moved the value at 300 K by under 2%. Twice the atoms moved Al₂O₃'s by 2%, and SiO₂'s by −1 ± 8%. VASP's force constants, with our own sum, agreed within 3% in two cells.", "cautions": ["Some of these results are doubtful; see the notes after them."], "at_300_k_w_per_m_k": 0.915, "its_standard_error_over_the_cells": 0.02, "by_cell_at_300_k_w_per_m_k": {"1": 0.835, "2": 0.994, "3": 0.876, "4": 0.888, "5": 0.962, "6": 0.936}, "thermal_diffusivity_at_300_k_mm2_per_s": 0.374, "by_temperature_w_per_m_k": {"100 K": 0.459, "150 K": 0.64, "200 K": 0.768, "250 K": 0.855, "300 K": 0.915, "400 K": 0.988, "500 K": 1.03, "600 K": 1.05}, "notes_on_the_results": {"cautions": ["In cell 2, the Bragg reflections are near or over our limit for a glass, so there may be some crystalline order.", "In cell 1, some interpolated modes away from Γ are imaginary, and are left out."]}}, "minimum_thermal_conductivity": {"method": "Cahill and Pohl's formula, for comparison, with the speeds of sound from Voigt's averages of VASP's r²SCAN+rVV10 elastic constants. For those a learned potential proposed how the ions follow a strain.", "known_error": "For about 75 oxides and nitrides, the value at 300 K was a median 1.0 times the measured one, and 0.7 to 1.6 for eight in ten. Such cells' Young's moduli average about a fifth under the measured ones, so the speeds are probably a tenth low.", "longitudinal_and_transverse_speeds_km_per_s": [5.35, 2.76], "at_300_k_w_per_m_k": 0.96, "at_high_temperature_w_per_m_k": 1.1}, "thermodynamics": {"method": "Our harmonic sums over the same r²SCAN+rVV10 modes of our DFT code, at constant volume.", "known_error": "They weren't checked against measurements. They leave out anharmonicity, expansion, the glass transition and the configurational entropy.", "heat_capacity_j_per_g_k": {"100 K": 0.163, "150 K": 0.249, "200 K": 0.315, "250 K": 0.362, "300 K": 0.395, "400 K": 0.436, "500 K": 0.459, "600 K": 0.473}, "vibrational_entropy_at_300_k_j_per_k_and_mole_of_atoms": 20.3, "zero_point_energy_mev_per_atom": 64.2}, "vibrations": {"method": "Our sums over the same harmonic r²SCAN+rVV10 modes and Allen–Feldman diffusivities of our DFT code, with the cells pooled. A participation ratio is 1 where all atoms share a mode's energy equally.", "known_error": "They weren't checked against measurements. In four cells of various glasses, VASP's wavenumbers agreed within about 5 cm⁻¹ (root mean square). So small a cell describes the lowest band poorly, and overstates a localised mode's participation ratio.", "columns": ["per cent of the modes", "their mean diffusivity in mm²/s", "per cent of the conductivity at 300 K", "their mean participation ratio at Γ", "per cent of the infrared intensity at Γ, by the Born charges of every cell"], "by_wavenumber_per_cm": {"0 to 50": [1.4, 1.051, 4.9, 0.2, 0.2], "50 to 100": [6.8, 0.56, 13.0, 0.26, 0.9], "100 to 150": [9.9, 0.462, 15.2, 0.29, 1.6], "150 to 200": [9.7, 0.433, 13.6, 0.35, 4.2], "200 to 250": [9.4, 0.376, 11.0, 0.41, 8.4], "250 to 300": [8.7, 0.315, 8.2, 0.43, 12.3], "300 to 350": [8.4, 0.298, 7.1, 0.4, 16.8], "350 to 400": [7.9, 0.31, 6.4, 0.36, 17.0], "400 to 450": [7.8, 0.309, 5.9, 0.35, 13.0], "450 to 500": [7.3, 0.284, 4.7, 0.33, 8.1], "500 to 550": [6.5, 0.274, 3.7, 0.31, 6.4], "550 to 600": [4.9, 0.282, 2.6, 0.29, 3.9], "600 to 650": [3.4, 0.284, 1.7, 0.27, 3.0], "650 to 700": [3.4, 0.236, 1.2, 0.24, 1.7], "700 to 750": [2.7, 0.185, 0.7, 0.16, 1.1], "750 to 800": [1.4, 0.08, 0.1, 0.08, 0.9], "800 to 850": [0.5, 0.043, 0.0, 0.04, 0.5]}}, "dielectric_response": {"method": "Perturbation theory in r²SCAN+rVV10 by our DFT code, on a shifted 2×2×2 mesh, with the ions' part from the harmonic modes at Γ. One soft mode can dominate that part in a cell, so these are medians over every cell.", "known_error": "These weren't themselves checked against measurements. In 356 oxide cells both constants were a median 2% above those of a method in VASP, whose static constant erred by about 25% against measured oxides. That one was 1.6 to 1.8 times too high for five of nine films with much La or Zr, and only 0.4 to 0.6 of the four highest measured constants, those of Nb₂O₅, SrTa₂O₆, LaLuO₃ and a bismuth borate.", "electronic_dielectric_constant": 4.27, "static_dielectric_constant": 20.5, "mean_born_charges_e": {"Hf": 4.85, "O": -2.5, "Y": 3.84, "Zr": 4.98}}, "notes_on_the_results": {"remarks": ["2 of the 6 melts showed Bragg peaks at first, and ended amorphous only when cooled again, faster."]}, "run_times": ["r²SCAN+rVV10 relaxation, perturbation theory with a field and Allen–Feldman sums in our DFT code, 6 runs (98 to 103 atoms): 393 to 746 s each on 16 vCPUs (AMD EPYC)."]}